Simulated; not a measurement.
{"formula": "SrCaTiO4", "space_group": "I4mm", "property": "a calculation that gave no result", "of": {"calculation": "a switching path"}, "method": {"name": "a switching path, for the crystal as relaxed in r²SCAN", "program": "The DFT code for the ground state"}, "notes": ["The remaining notes are on the crystal's structure and ground state.", "The gap in r²SCAN is typically 20 to 30% too narrow, by our tests."], "structure": {"cell": {"a": 3.854, "c": 12.252}, "sites": [["Sr", "2a", 0, 0, 0], ["Ca", "2a", 0, 0, 0.2915], ["Ti", "2a", 0, 0, 0.649], ["O", "2a", 0, 0, 0.4819], ["O", "2a", 0, 0, 0.806], ["O", "4b", 0, 0.5, 0.1496]], "relaxed_in": "r²SCAN", "starting_structure": "a calculated one from the Alexandria database"}, "ground_state": {"method": "r²SCAN", "program": "dft", "energy_above_hull_meV_per_atom": 53, "magnetic_order": "none"}, "notes_on_the_results": {"notes": ["The polarisation would be the change from a reference, a non-polar structure halfway to the reversed crystal, and each one that DFT was given couldn't be relaxed, or changed too far as it relaxed. The search found only far references, which take a large shear, or a shift of over 1.2 Å for some atom or 0.56 Å as a root mean square. A real crystal may well not switch by so long a route."]}, "run_times": {"this_calculation": ["r²SCAN relaxation, 2 runs (7 atoms): 12 s (84 k-points, 4 steps) and 51 s (120 k-points, 20 steps) on 4 vCPUs.", "r²SCAN single point (7 atoms, 336 k-points): 16 s on 4 vCPUs (Intel Xeon).", "Together these used 5.3 vCPU-minutes."]}}